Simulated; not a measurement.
{"fragment": "H2", "formula": "H2", "covered_by": "Cl*, 10 in the cell, or 6.3 a nm²", "face": "PtSi(011)", "about": "Part of a network of reactions for the thermal atomic layer deposition of PtSi on itself. The slab was cut from the crystal at rev-vdW-DF2's lattice (a = 5.657, b = 3.626, c = 5.967 Å), and is 8.2 Å thick, with its lowest 50% of atoms held and Si outermost. In rev-vdW-DF2 it had the lowest surface energy of 37 endings of 9 low-index faces that aren't polar, each in its smallest cell, at chemical potentials midway between those of the film's equilibria with its two neighbouring solids. In rev-vdW-DF2's tests of this slab with Cl, CO and an adatom, a finer k-mesh than the energies' moved an energy of adsorption by up to 0.02 eV (1.4%), and more held layers by 0.11 eV (9.7%), where the percentages are of those energies' mean size.", "method": "Plane-wave PAW DFT in our DFT code. rev-vdW-DF2 made the structures and vibrations, from starts that learned potentials proposed, and r²SCAN+rVV10, optB88-vdW and RPBE are single points on those structures. optB88-vdW is close kin to rev-vdW-DF2, so their agreement shows little. RPBE has no dispersion, so it binds large fragments too weakly, to the slab and to each other. A star marks what is adsorbed. Energies are electronic, with no zero-point energy unless they say so. PET-MAD ran with D3 dispersion. The slab is Pt48Si48, with its lowest 48 atoms held, in a cell of 1.58 nm² by 27.5 Å, with a dipole correction. Its k-mesh is 2×2 shifted for structures and 2×2 shifted for energies, which are extrapolated from a Gaussian smearing of 0.2 eV. Each energy had a search for lower electronic states. rev-vdW-DF2's also tested for a magnet, and the other methods have spin only where it found one. In a bond or a structure the slab's atoms are marked (s) and the layer's (l), and z is from the slab's highest atom under the layer alone. Atoms count as bonded within 1.22 times the sum of their covalent radii plus 0.1 Å, and hollows of different stacking aren't told apart. Wavenumbers are with the slab held still, so by the reduced mass the stretch of a bond to one of its atoms is too low, by up to about half where that atom is much the lighter. The layer is held still too, so the stretch of a heavy atom's bond to one of its light atoms can be several times too low. The layer's copies are spectators, and whatever the equation names is added to them. Every structure has that same count, which stay whole on the slab but are arranged anew, and its energy is taken against the layer alone, as its own search arranged it, which needn't be the lowest way. What is added can squeeze the spectators into the rest of a small cell, which can cost more than on a wide face at this coverage. Only a metal atom that is added, bare or in a complex, may bond to spectators, and not if one of its ligands is their like. Any other bond to one counts as another species, and so as another step. Whether such a layer would form, or last at a process's temperature, isn't tested here.", "the_layer_alone_in_rev-vdW-DF2": {"copies_by_their_bonds": {"Cl to 1 Si": 8, "Cl to 1 Pt and 1 Si": 2}}, "known_errors": ["Against 9 binding energies of H, O and small molecules on Ru, Rh and Ir, derived from measurements, the mean absolute error was 0.33 eV (29% of the mean size) in rev-vdW-DF2, 0.49 (43%) in r²SCAN+rVV10, 0.33 (29%) in optB88-vdW and 0.29 (25%) in RPBE. In rev-vdW-DF2, all of them were too strong. RPBE's error is mostly that of NH₃ and two alkanes, which it binds too weakly or not at all. In rev-vdW-DF2, 7 differences between them of over 0.2 eV (0.61 on average) were 25% off, and 100% had the right sign. So rev-vdW-DF2 missed our pass mark (0.2 eV and 25%, with differences under 50% off and 85% right in sign). Trends between faces are barely tested. No measured case had a halogen, a precursor or a large ligand, or was on Mo or a compound.", "That check is of clean faces. Among spectators only two values were checked, water's binding among O on Ru and CO's barrier to burning among O on Rh (with 0.44 of a layer, against the measured 0.5), and the mean absolute error was 0.18 eV (20% of the mean size) in rev-vdW-DF2, 0.33 (37%) in r²SCAN+rVV10, 0.18 (21%) in optB88-vdW and 0.27 (30%) in RPBE. These are too few for a pass.", "A lower arrangement may exist. A fragment that is no step's reactant has seldom had such a start.", "Of 161 random states and tops on covered faces, a search twice as long from another seed found one lower by over 0.1 eV for 29 (18%), by 1.12 eV at most, and only a higher one for 25. It found one for 1 of the 2 that had none.", "In 14 random cases with no spin in the narrower cells, VASP's r²SCAN+rVV10 gave the saddles' heights over their two ends within 0.008 eV of this program's on average (1.0% of their mean size), and 0.04 eV at worst."], "search": "The learned potential PET-MAD relaxed 112 starts, and then 64 changes to the lowest. The starts brought the free molecule down onto the layer or into a hole in it, or took its poses from the clean face, so a lower form may lie behind a barrier. Some were set aside, as it left the surface (32 starts). Another learned potential relaxed the lowest again. DFT relaxed 5 of the proposed structures.", "reaction": "H2(g) → H2*", "its_energy_eV": {"covered": {"rev-vdW-DF2": -0.05, "r²SCAN+rVV10": -0.03, "optB88-vdW": -0.07, "RPBE": 0.0, "range": "0.07 eV, of values near zero (0.04 eV without RPBE)", "signs": "too near zero to tell"}, "clean": {"rev-vdW-DF2": -0.05, "r²SCAN+rVV10": -0.05, "optB88-vdW": -0.07, "RPBE": 0.01}}, "rise_from_the_clean_face_eV": {"rev-vdW-DF2": 0.0, "r²SCAN+rVV10": 0.02, "optB88-vdW": 0.0, "RPBE": -0.01, "range": "0.03 eV, of values near zero (0.02 eV without RPBE)", "signs": "too near zero to tell"}, "in_rev-vdW-DF2": {"bonded": "it lies clear of the slab", "bonded_on_the_clean_face": "no bond to the slab", "bonds_to_the_slab_Å": "none, and the nearest contact is 4.48 Å", "own_bonds_Å": {"H1–H2": 0.75}, "bader_charge_e": -0.0, "bader_charges_e": {"H1": 0.0, "H2": -0.0}, "work_function_eV": {"the_layer_alone": 5.53, "with_it": 5.53}, "wavenumbers_cm-1": "41 56 85 99 154 4288", "to_the_nearest_spectators_Å": ["H1–Cl(l) 3.36", "H1–Cl(l) 3.39", "H1–Cl(l) 3.49"], "structure_Å": "H1 0.00 0.00 3.36; H2 -0.40 -0.57 3.64; Cl(l) 1.73 2.34 1.67; Cl(l) 2.10 -2.02 1.61; Cl(l) -2.83 0.99 1.57"}, "doubts": ["Some of these results are doubtful; see the notes after them."], "notes_on_the_results": {"doubts": ["In rev-vdW-DF2 1 of 5 starts of H2* on the clean face didn't stay as they were. The lowest of those left the surface or changed its bonds, 0.01 eV above the given state."]}, "run_times": ["a search for a fragment's layers with the learned potential PET-MAD (120 atoms): 2,849 s on 16 vCPUs (AMD EPYC).", "anneals by molecular dynamics, and relaxations with a learned potential, and not DFT (106 atoms): 111 s on one shared H100.", "relaxations with a learned potential, and not DFT, 2 runs (106 to 108 atoms): 1 s each on one shared H100.", "rev-vdW-DF2 relaxation of a slab in our DFT code, 9 runs (106 to 108 atoms): 118 to 1,949 s each on 16 vCPUs (AMD EPYC, Intel Xeon).", "rev-vdW-DF2 single point on a slab in our DFT code, with a search for lower electronic states, 4 runs (106 to 108 atoms): 56 to 606 s each on 16 vCPUs (AMD EPYC, Intel Xeon).", "a search for a fragment's poses with the learned potential PET-MAD (98 atoms): 103 s on 16 vCPUs (AMD EPYC).", "a search for a fragment's poses among spectators with the learned potential PET-MAD (108 atoms): 547 s on 16 vCPUs (Intel Xeon).", "r²SCAN+rVV10 single point on a slab in our DFT code, with a search for lower electronic states, 2 runs (106 to 108 atoms): 271 to 409 s each on 16 vCPUs (AMD EPYC, Intel Xeon).", "optB88-vdW single point on a slab in our DFT code, with a search for lower electronic states, 2 runs (106 to 108 atoms): 68 to 74 s each on 16 vCPUs (AMD EPYC, Intel Xeon).", "RPBE single point on a slab in our DFT code, with a search for lower electronic states, 2 runs (106 to 108 atoms): 31 to 40 s each on 16 vCPUs (AMD EPYC).", "rev-vdW-DF2 force constants of an adsorbate by finite differences in our DFT code (108 atoms): 385 s on 16 vCPUs (AMD EPYC)."]}